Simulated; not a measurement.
{"series": "Core levels after adsorption of H2S and the thiols, RSH, on hydroxylated α-Al₂O₃(0001), with 15.3 bridging OH per nm²", "what_changes": "the group R", "about": "These values are gathered from the members' own records, and the series may have further members that aren't given here. A pair of members is compared in the methods that have both. The methods disagree on it if two put it in opposite orders, each by more than any stated margin, and it's otherwise too close to tell if one is within that margin. Signs are counted likewise. A percentage is null where the mean size is within the margin. Agreement between methods doesn't show that they're right.", "quantities": [{"quantity": "S 2p3/2 binding energy from the clean face's vacuum level, in eV", "methods_and_checks": ["Plane-wave PAW DFT in VASP 6.6.1, as the difference of total energies with and without a core hole, corrected on a surface for the hole's periodic images. Each functional takes the same structure, which r²SCAN+rVV10 in our DFT code relaxed, mostly from a learned potential's proposal. Each element's binding energies are tied to one measured line, so the functionals' agreement on their size shows little, and it's their changes between members that test them. The runs have a frozen core, and on our test molecules r²SCAN's 2p shifts of Al, Si, P and S were on average 6 to 7% larger than all-electron PySCF's, by up to 0.6 eV, and some metals' were off by as large a share or more. A small shift whose initial- and final-state parts nearly cancel can be off by a larger one. A member with unlike atoms of an element gives the sort that its note names. Unless the quantity names an element, that atom can be of another element from one member to the next, as the one that binds comes first. Outside metals each face has its own zero, its vacuum level, so a change of binding energy between faces includes that of their potentials, and spectra wouldn't show it as it stands. Members can differ in their site and coverage, and their own records have the known errors."], "members": [{"member": "HexSH", "note": "2p3/2 of S in HexSH (which has no bond to the surface), bonded to H and C; its sort is unchecked against measurements", "r²SCAN": 167.57, "HSE06": 167.6, "PBEsol": 167.57}, {"member": "PhSH", "note": "2p3/2 of S in PhSH (which has no bond to the surface), bonded to H and C; its sort is unchecked against measurements", "r²SCAN": 167.9, "HSE06": 167.94, "PBEsol": 167.89}], "agreement": {"margin": 0.1, "all methods": {"on_each_member's_sign": {"agree": 2, "disagree": 0}, "on_each_pair's_order": {"agree": 1, "disagree": 0}}, "HSE06 against r²SCAN": {"on_each_member's_sign": {"agree": 2, "disagree": 0}, "on_each_pair's_order": {"agree": 1, "disagree": 0}, "mean_difference": 0.035, "mean_absolute_difference_as_percent_of_the_mean_size": 0.0, "mean_absolute_difference_in_changes_between_members_as_percent_of_their_mean_size": 3.0}, "PBEsol against r²SCAN": {"on_each_member's_sign": {"agree": 2, "disagree": 0}, "on_each_pair's_order": {"agree": 1, "disagree": 0}, "mean_difference": -0.005, "mean_absolute_difference_as_percent_of_the_mean_size": 0.0, "mean_absolute_difference_in_changes_between_members_as_percent_of_their_mean_size": 3.0}}}, {"quantity": "C 1s binding energy from the clean face's vacuum level, in eV", "methods_and_checks": ["Plane-wave PAW DFT in VASP 6.6.1, as the difference of total energies with and without a core hole, corrected on a surface for the hole's periodic images. Each functional takes the same structure, which r²SCAN+rVV10 in our DFT code relaxed, mostly from a learned potential's proposal. Each element's binding energies are tied to one measured line, so the functionals' agreement on their size shows little, and it's their changes between members that test them. The runs have a frozen core, and on our test molecules r²SCAN's 2p shifts of Al, Si, P and S were on average 6 to 7% larger than all-electron PySCF's, by up to 0.6 eV, and some metals' were off by as large a share or more. A small shift whose initial- and final-state parts nearly cancel can be off by a larger one. A member with unlike atoms of an element gives the sort that its note names. Unless the quantity names an element, that atom can be of another element from one member to the next, as the one that binds comes first. Outside metals each face has its own zero, its vacuum level, so a change of binding energy between faces includes that of their potentials, and spectra wouldn't show it as it stands. Members can differ in their site and coverage, and their own records have the known errors."], "members": [{"member": "HexSH", "note": "1s of C in HexSH (which has no bond to the surface), bonded to 2 H, C and S; its sort is unchecked against measurements", "r²SCAN": 290.04, "HSE06": 290.06, "PBEsol": 290.03}, {"member": "PhSH", "note": "1s of C in PhSH (which has no bond to the surface), bonded to 2 C and S; its sort is unchecked against measurements", "r²SCAN": 290.05, "HSE06": 290.11, "PBEsol": 290.11}], "agreement": {"margin": 0.1, "all methods": {"on_each_member's_sign": {"agree": 2, "disagree": 0}, "on_each_pair's_order": {"agree": 0, "disagree": 0, "too_close_to_tell": 1}}, "HSE06 against r²SCAN": {"on_each_member's_sign": {"agree": 2, "disagree": 0}, "on_each_pair's_order": {"agree": 0, "disagree": 0, "too_close_to_tell": 1}, "mean_difference": 0.04, "mean_absolute_difference_as_percent_of_the_mean_size": 0.0, "mean_absolute_difference_in_changes_between_members_as_percent_of_their_mean_size": null}, "PBEsol against r²SCAN": {"on_each_member's_sign": {"agree": 2, "disagree": 0}, "on_each_pair's_order": {"agree": 0, "disagree": 0, "too_close_to_tell": 1}, "mean_difference": 0.025, "mean_absolute_difference_as_percent_of_the_mean_size": 0.0, "mean_absolute_difference_in_changes_between_members_as_percent_of_their_mean_size": null}}}]}